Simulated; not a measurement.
{"formula": "FeCoAl2", "space_group": "I4/mmm", "property": "orbital make-up of the electronic states", "method": {"name": "r²SCAN, with Löwdin's projections of the states", "program": "our DFT code", "known_error": "In our tests on 61 crystals, our DFT code and VASP agreed within 0.05 eV on a centre and 1 point on a share nine times in ten, but another choice of orbitals often changes a share by 10 to 60% of itself, and typically moves a centre by 0.1 eV, or by 0.3 for an early metal's d and 0.7 for a metal's p."}, "notes": ["Our DFT code projects the states on free atoms' orbitals, made orthogonal by Löwdin's method, and our own script averages over energy, so counts and shares are approximate.", "A shell's centre is the mean energy of the middle 80% of its filled states, over all its element's atoms, and its marks are the means around their 10% and 90% points. Its count includes its share of the bonds, so a formally empty shell has one too.", "Energies are from the Fermi level, and states are counted down to −12 eV, or −17 for Al 3p. A shell may have gaps between its marks, so its centre is a mean and needn't be a level. Weight in a distant band can pull a mark far out, and the centre too.", "Densities of states are of both spins, and are converged to about 5%, except beside narrow peaks and in dips. Those at the Fermi level are averaged over about 0.1 eV, so beside a steep edge they take in its tail.", "The rest of the states lies in shells that aren't named, such as most elements' outer s, or in no orbital, as between the atoms. Most metals' empty p shells aren't projected on, so their neighbours' counts and shares take in part of that weight.", "The remaining notes are on the crystal's structure and ground state.", "r²SCAN puts the magnetic metals Cr, Fe and Co too low in energy beside many of their compounds, so one that has been made can seem unstable, most of all where that element is among its competing phases.", "r²SCAN can give a metal moments that are too large, or that the real one lacks, and can choose the wrong order."], "caution": "The crystal's structure or ground state is in some doubt; see the notes after the results.", "values": {"filled_shells": {"Fe 3d": {"electrons_per_atom": 7.0, "centre_eV": -2.37, "lower_mark_eV": -4.4, "upper_mark_eV": -0.8}, "Co 3d": {"electrons_per_atom": 8.0, "centre_eV": -1.99, "lower_mark_eV": -3.9, "upper_mark_eV": -0.9}, "Al 3p": {"electrons_per_atom": 2.4, "centre_eV": -4.3, "lower_mark_eV": -8.2, "upper_mark_eV": -1.4}}, "states_at_the_fermi_level_per_eV_per_atom": 0.22, "mean_states_per_eV_per_atom_in_ranges_from_the_fermi_level": {"−1.5 to 0 eV": 0.99, "−0.3 to 0 eV": 0.23, "0 to 0.3 eV": 0.23, "0 to 1.5 eV": 0.52}, "shares_at_the_fermi_level_percent": {"Fe 3d": 38, "Co 3d": 33, "Al 3p": 20, "the rest": 9}, "states_at_the_fermi_level_per_eV_per_atom_of_its_element": {"Fe 3d": 0.33, "Co 3d": 0.28, "Al 3p": 0.085}}, "structure": {"cell": {"a": 3.921, "c": 6.2}, "sites": [["Fe", "2a", 0, 0, 0], ["Co", "2b", 0, 0, 0.5], ["Al", "4d", 0, 0.5, 0.25]], "relaxed_in": "r²SCAN", "starting_structure": "a calculated one from the Open Quantum Materials Database"}, "ground_state": {"method": "r²SCAN", "program": "our DFT code", "energy_above_hull_meV_per_atom": 25, "magnetic_order": "antiferromagnetic"}, "notes_on_the_results": {"notes": ["Within 1.5 eV of the Fermi level the density of states, per eV and atom and averaged over about 0.1 eV, is highest (2.24) at −1.30 eV. It stays above half of that from −2.23 to −1.02 eV, which reaches beyond those 1.5 eV. Within 1.5 eV of the Fermi level it is lowest (0.22) at the Fermi level.", "The remaining notes are on the crystal's structure and ground state.", "The crystal's relaxation began in space group Fm-3m with 4 atoms in the primitive cell, and didn't keep that symmetry.", "Another structure of this formula, one built by analogy with a form of CoNiAl₂, in space group P4/mmm, lies 10 meV per atom below the crystal.", "Against the structure on which the magnetic orders were first compared, the lowest one's relaxation strains the crystal by up to 8.7%."]}, "run_times": {"this_property": ["Our DFT code, r²SCAN single point with density of states (8 atoms, 486 k-points, 3,179-point k-mesh for the density of states, spin-polarised): 16 s on 16 vCPUs (AMD EPYC)."]}}